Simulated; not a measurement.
{"formula": "Ba5Os3O15Cl", "space_group": "P6_3cm", "property": "orbital make-up of the electronic states", "method": {"name": "r²SCAN, with Löwdin's projections of the states", "program": "our DFT code", "known_error": "In our tests on 61 crystals, our DFT code and VASP agreed within 0.05 eV on a centre and 1 point on a share nine times in ten, but another choice of orbitals often changes a share by 10 to 60% of itself, and typically moves a centre by 0.1 eV, or by 0.3 for an early metal's d and 0.7 for a metal's p."}, "notes": ["Our DFT code projects the states on free atoms' orbitals, made orthogonal by Löwdin's method, and our own script averages over energy, so counts and shares are approximate.", "A shell's centre is the mean energy of the middle 80% of its filled states, over all its element's atoms, and its marks are the means around their 10% and 90% points. Its count includes its share of the bonds, so a formally empty shell has one too.", "What a shell has below the lowest energy that is counted, as in the 2s bands of N, O and F, is left out, so its count can be short.", "Energies are from the valence-band top, and states are counted down to −12 eV, or −17 for Ba 5p. A shell may have gaps between its marks, so its centre is a mean and needn't be a level. Weight in a distant band can pull a mark far out, and the centre too.", "The shares of the highest filled and the lowest empty state are means over any states that are degenerate with them. Those within 0.3 eV can differ, since a flatter band nearby can outweigh that state.", "The rest of the states lies in shells that aren't named, such as most elements' outer s, or in no orbital, as between the atoms. Most metals' empty p shells aren't projected on, so their neighbours' counts and shares take in part of that weight.", "The empty d shell of Ba is projected on for the shares, and not for the counts.", "The d shell of Ba is wide enough to take in part of the neighbours' states, so its weight in the filled states can be too high.", "These states are calculated without spin–orbit coupling, which would split Ba 5p and Os 5d.", "The remaining notes are on the crystal's structure and ground state.", "With spin–orbit coupling a gap in r²SCAN is usually too narrow, so it needn't be nearer the real one than the gap without.", "The magnetic orders were compared without spin–orbit coupling, which is strong on Os, and can change which is lowest.", "r²SCAN can choose the wrong magnetic order, or give one to a crystal that really has none."], "caution": "The crystal's structure or ground state is in some doubt; see the notes after the results.", "structure": {"cell": {"a": 10.954, "c": 7.853}, "sites": [["Ba", "4b", "1/3", "2/3", 0], ["Ba", "6c", 0.2639, 0, 0.2337], ["Os", "6c", 0.3886, 0, 0.7866], ["Cl", "2a", 0, 0, 0.4538], ["O", "6c", 0.2947, 0, 0.6109], ["O", "12d", 0.13, 0.5527, 0.2555], ["O", "12d", 0.1312, 0.3889, 0.9332]], "relaxed_in": "r²SCAN", "starting_structure": "a calculated one from the Materials Project"}, "values": {"filled_shells": {"Ba 5p": {"electrons_per_atom": 5.9, "centre_eV": -11.82, "lower_mark_eV": -12.2, "upper_mark_eV": -10.6}, "Os 5d": {"electrons_per_atom": 4.8, "centre_eV": -6.7, "lower_mark_eV": -7.4, "upper_mark_eV": -2.7}, "Cl 3p": {"electrons_per_atom": 5.8, "centre_eV": -2.85, "lower_mark_eV": -3.3, "upper_mark_eV": -2.4}, "O 2p": {"electrons_per_atom": 4.9, "centre_eV": -3.91, "lower_mark_eV": -7.0, "upper_mark_eV": -1.9}}, "shares_within_0.3_eV_of_the_valence_band_top_percent": {"O 2p": 48, "Os 5d": 44, "Ba 5d": 4, "the rest": 4}, "shares_within_0.3_eV_of_the_conduction_band_bottom_percent": {"Os 5d": 49, "O 2p": 43, "Ba 5d": 4, "the rest": 4}, "shares_of_the_highest_filled_state_percent": {"O 2p": 49, "Os 5d": 44, "Ba 5d": 3, "Cl 3p": 1, "the rest": 4}, "shares_of_the_lowest_empty_state_percent": {"Os 5d": 54, "O 2p": 37, "Ba 5d": 3, "the rest": 7}, "other_spins_edge_below_the_valence_band_top_eV": 1.23, "other_spins_edge_above_the_conduction_band_bottom_eV": 0.03, "top_and_bottom_have_opposite_spins": true}, "ground_state": {"method": "r²SCAN", "program": "our DFT code", "energy_above_hull_meV_per_atom": 0, "magnetic_order": "ferromagnetic", "kind_of_order_is_decided_in_this_method": false}, "notes_on_the_results": {"notes": ["The highest energy at which Ba 5p holds most of the states is −11.19 eV, and the next band begins 3.60 eV above that.", "The remaining notes are on the crystal's structure and ground state.", "The magnetic order is undecided, since the lowest states are too close to rank with confidence.", "The ground state's band edges weren't searched for again with spin–orbit coupling, so its gap with that may be too wide.", "Without a U, the gap in r²SCAN of a compound with moments on an open d shell can be several times too narrow."]}, "run_times": {"this_property": ["Our DFT code, r²SCAN single point with density of states, 2 runs (48 atoms, 36 k-points, 252-point k-mesh for the density of states, spin-polarised): 4.1 to 4.3 min each on 16 vCPUs (AMD EPYC).", "Of these, the runs added for the analysis of the shells (methods run: r²SCAN) used 68 vCPU-minutes.", "Of these, the runs added for the analysis of the band edges (methods run: r²SCAN) used 66 vCPU-minutes.", "A calculation may also rest on runs that weren't added for it."]}}